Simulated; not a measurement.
{"formula": "C6H5Cl3KNO5Ru", "space_group": "P-1", "property": "Mössbauer parameters", "of": {"nucleus": "99Ru"}, "method": {"name": "r²SCAN+rVV10", "program": "dft", "known_error": "In our tests its isomer shifts missed 11 measured ones by 0.06 mm/s on average, of a range of 1.9."}, "notes": ["The parameters are for atoms at rest. Velocities are for the γ ray of 89.4 keV. The coupling is eQVzz, for the excited level's tabulated quadrupole moment Q of +231 mb (Stone, IAEA, INDC(NDS)-0833, 2021).", "The isomer shift is against Ru metal, from the density at the nucleus by a straight line that is fitted to the measured shifts of 11 sites. Four of those are complex ions, which we calculated in salts of our own choice. We haven't compared this nucleus's calculated couplings with measured ones.", "The remaining notes are on the crystal's structure and ground state.", "The gap in r²SCAN+rVV10 is typically 20 to 30% too narrow, by our tests."], "structure": {"cell": {"a": 6.54, "b": 9.567, "c": 10.748, "alpha": 71.52, "beta": 85.38, "gamma": 73.79}, "sites": [["K", "2i", 0.2029, 0.1098, 0.0125], ["Ru", "2i", 0.3242, 0.6721, 0.1906], ["C", "2i", 0.0063, 0.8575, 0.3026], ["C", "2i", 0.0162, 0.2933, 0.4693], ["C", "2i", 0.0781, 0.7172, 0.4066], ["C", "2i", 0.1365, 0.0224, 0.6695], ["C", "2i", 0.1622, 0.1685, 0.4512], ["C", "2i", 0.2753, 0.1604, 0.3256], ["O", "2i", 0.0833, 0.861, 0.1838], ["O", "2i", 0.1335, 0.2177, 0.2174], ["O", "2i", 0.2178, 0.0357, 0.5481], ["O", "2i", 0.2216, 0.6081, 0.3811], ["O", "2i", 0.3368, 0.6042, 0.7592], ["N", "2i", 0.4709, 0.4925, 0.7869], ["H", "2i", 0.0247, 0.6009, 0.6111], ["H", "2i", 0.109, 0.3287, 0.1841], ["H", "2i", 0.1964, 0.9099, 0.7384], ["H", "2i", 0.3555, 0.0408, 0.3356], ["H", "2i", 0.3976, 0.2228, 0.3092], ["Cl", "2i", 0.069, 0.568, 0.1293], ["Cl", "2i", 0.3841, 0.7886, 0.9666], ["Cl", "2i", 0.4625, 0.1969, 0.7464]], "relaxed_in": "r²SCAN+rVV10", "starting_structure": "a measured one from the Crystallography Open Database"}, "values": {"sites": {"Ru": {"isomer_shift_mm_per_s": -0.27, "quadrupole_coupling_mm_per_s": 0.26, "Vzz_1e21_V_per_m2": 3.3, "asymmetry": 0.36, "Vzz_axis": "towards a neighbouring N"}}}, "ground_state": {"method": "r²SCAN+rVV10", "program": "dft", "energy_above_hull_meV_per_atom": 276, "magnetic_order": "none"}, "notes_on_the_results": {"notes": ["By Löwdin's projections, Ru's d orbitals hold 6.58 electrons, and dxy + dx²−y² − (dxz + dyz)/2 − dz² is +0.55, with z along the axis of Vzz. These counts move charge from anions to cations, so they compare only between sites with like neighbours, and to about 0.03 electron. A positive imbalance makes Vzz more positive, but uneven p orbitals, which aren't counted, often outweigh it."]}, "run_times": {"this_property": ["r²SCAN+rVV10 single point with electric field gradients (44 atoms, 72 k-points): 30 s on 16 vCPUs (AMD EPYC).", "r²SCAN+rVV10 single point (44 atoms, 72 k-points): 42 s on 16 vCPUs (AMD EPYC).", "Together these used 19 vCPU-minutes."]}}